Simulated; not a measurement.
{"formula": "CaB6", "space_group": "Pm-3m", "property": "relaxed structure and ground state", "method": {"name": "PBE+D3", "program": "dft", "in_general": "The crystal is relaxed with density functional theory in a plane-wave PAW code, using PBE+D3, with spin. That is PBE, a GGA functional, with the D3(BJ) correction for dispersion forces. DFT starts from a learned potential's guess (PET-MAD or PET-OMat) where that lies near the starting structure, and from the starting structure too where the guess goes far. A few collinear magnetic orders are tried wherever a moment survives, and the relaxation keeps the starting symmetry unless such an order lowers it. All this is at 0 K, for perfectly ordered crystals, without zero-point energy, spin–orbit coupling or a Hubbard U."}, "structure": {"cell": {"a": 4.115}, "sites": [["Ca", "1a", 0, 0, 0], ["B", "6f", 0.2013, 0.5, 0.5]], "relaxed_in": "PBE+D3", "starting_structure": "a measured one from the Crystallography Open Database", "before_relaxation": {"space_group": "Pm-3m", "cell": {"a": 4.15}, "sites": [["Ca", "1a", 0, 0, 0], ["B", "6f", 0.2, 0.5, 0.5]]}}, "values": {"volume_Å3_per_atom": 9.96, "density_g_per_cm3": 2.5, "formation_energy_eV_per_atom": -0.418, "band_gap_eV": 0.0, "magnetic_order": "none"}, "measured": ["Measured at an unlisted temperature: a = 4.150 Å (Zeitschrift für Physikalische Chemie, Abteilung B: Chemie der Elementarprozesse, Aufbau der Materie 19, 314, 1932; COD 1010302). Cells that old were often given in kX units, and so may be 0.2% too short. The relaxed volume is 2.5% smaller. In the measured cell, the relaxed fractional coordinates put every atom within 0.01 Å of its measured place."], "notes_on_the_results": {"notes": ["Relaxed CaB₆: space group Pm-3m, 7 atoms in the primitive cell, 9.96 Å³ per atom, 2.50 g/cm³", "Neighbours: Ca has 24 B at 3.03 Å. B has 5 B (1 at 1.66 and 4 at 1.74 Å) and 4 Ca at 3.03 Å.", "Formation energy: −0.418 eV per atom, from fcc Ca (space group Fm-3m) and α-rhombohedral B (space group R-3m).", "Magnetism: no moments survive from a start with parallel spins.", "Band gap (PBE+D3): none, as the valence and conduction bands overlap, by at least 0.06 eV. The density of states at the Fermi level, averaged over about 0.1 eV, is 0.03 per eV per atom."]}, "run_times": {"this_calculation": ["PBE+D3 single point, 5 runs (7 atoms): from 2 s (9×9×9 k-mesh) to 5 s (256 k-points, light settings) on 4 vCPUs, summing to 20 s.", "PBE+D3 relaxation (7 atoms, 256 k-points, 6 steps): 4 s on 4 vCPUs (Intel Xeon).", "PBE+D3 single point with band energies, 4 runs (7 atoms, 500 k-points): from 3 s (bands at 80 k-points) to 7 s (bands at 388 k-points) on 4 vCPUs, summing to 16 s.", "s-dftd3, D3 dispersion energies at several volumes (7 atoms): 1 s on 4 vCPUs (AMD EPYC).", "Together these used 2.7 vCPU-minutes."]}}